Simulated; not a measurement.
{"material": "amorphous SiO₂/largely crystalline HfO₂ with an oxide layer of 75% Al and 25% B", "family": "dipole layers between amorphous silica and largely crystalline hafnia", "design": {"dopant": "Al", "codopant": "B", "share": 25}, "added_cations_1e14_per_cm2": {"Al": 5.44, "B": 1.81}, "method": "Learned potentials made this structure. NEP89 quenched the two films, and PET-MAD relaxed them, and then, with every mass set to 25 u, melted the middle of the stack at 5000 K, held it at 3200 K for 4.5 ps, cooled it to 1400 K in 9 ps and then to 100 K, and relaxed it. r²SCAN in our DFT code at 500 eV (PAW, Γ point, dipole correction) then relaxed it for up to 12 steps, towards 0.12 eV/Å. Atoms tagged 0 stayed where the potentials put them, and those tagged 2 moved as one body. The undoped stacks' and crystalline oxides' values were calculated beforehand in our DFT code, with the same PAW files. A threshold shift is the vacuum step of a blank, which is the same stack with a layer of HfO₂, less this stack's.", "check_against_measurements": {"summary": "This method missed its check against measured shifts twice. At first, against the stack with no layer, only three of La, Al, Y, Mg and Sc had the right sign, where four were asked. The blank was brought in after that, and Ti, Ta, Sr and three lanthanides were tried, the last with Y standing in for them in the melt. Differences between layers were then 0.32 V off (root mean square), where 0.25 was allowed and predicting no change gives 0.44. Against the blank, ten of the 11 shifts were too negative, and two of the three measured as positive weren't reproduced. The most negative shift was about twice the largest reported for it, and for the four new elements with negative measured shifts, differences were no better than predicting none. So the check supports a large change's direction, and not its size. Most measured doses are unknown, and two values are inferred from abstracts. The other elements, and the gap, thickness and energy, are unchecked.", "properties": {"threshold shift": {"bar": "missed, with differences between layers 0.32 V off, where 0.25 was allowed and predicting no change gives 0.44, and two of three measured positive shifts not reproduced", "least_change_taken_as_resolved": "0.75 V"}}}, "limits": "There is no silicon channel, gate metal or fixed charge, and the layer was put at the interface by hand. The potentials have no explicit long-range electrostatics. PET-MAD's energies favour large dipoles more than r²SCAN's do, so it probably exaggerates differences between layers. The slab's free faces can set its gap. The melt's height is fixed by an assumed volume for each oxide, which the added thickness mostly repeats.", "zero_of_the_shifts": "The blank only adds HfO₂ to HfO₂, which should shift nothing, yet its vacuum step lies 0.26 ± 0.05 V from that of the stack with no layer, for an unknown cause. So the zero of these shifts is unsure by about that much, and those from the blank were mostly more negative than the measured ones.", "cells": 128, "threshold_shift_V": {"mean": 0.13, "standard_error": 0.077}, "added_thickness_angstrom": {"mean": 1.997, "standard_error": 0.023}, "slab_gap_r2SCAN_plus_HSE06_opening_eV": {"mean": 4.985, "standard_error": 0.042}, "energy_per_cation_from_crystalline_oxide_eV": {"mean": 0.375, "standard_error": 0.034}, "single_cells_shifts_V": [-0.35, -0.71, -0.52, 0.53, -1.66, -0.06, 1.07, 0.46, -0.68, 0.35, -0.18, -0.44, 0.7, -0.49, 0.85, 1.09, -1.16, 0.22, -0.04, 1.44, -0.22, 0.31, 0.65, -0.27, -0.8, 0.64, 0.48, 0.86, -0.64, -0.11, 1.11, -1.49, 0.12, 0.88, -0.44, 0.29, 0.18, 0.4, 0.58, 0.54, -0.73, 1.13, 0.2, -1.51, -1.42, -0.52, 0.6, 1.18, -0.29, 1.31, 1.08, 1.41, 1.01, 0.49, 0.45, -0.19, 0.61, 0.92, -0.41, 0.44, 0.34, -0.91, 0.82, -0.42, 0.15, -1.32, -0.09, -0.23, 1.07, 0.39, -0.31, 2.62, 1.54, 0.78, -0.04, 0.36, -0.15, 2.08, -0.89, 0.4, 0.17, -0.9, -0.67, 0.78, 0.58, -0.59, 0.33, 0.53, -0.87, -0.05, 1.17, -3.14, -0.21, 0.02, 0.18, 0.35, -0.23, 0.57, -0.09, -0.83, 0.63, 0.35, -0.63, -2.33, 0.24, -0.79, 0.22, 0.71, 0.51, -0.43, 0.3, -1.44, 1.2, -0.4, 1.97, 0.46, -0.56, 0.45, -0.83, 0.47, 1.54, -0.08, 1.51, -1.21, 0.69, -0.34, 1.39, 0.46], "report": "Means over 128 cells, each ± its standard error. Learned potentials melted, quenched and relaxed them, and r²SCAN relaxed their middles further.\nThreshold shift from the blank: +0.13 ± 0.08 V. Single cells scatter by 0.88 V, with quartiles of −0.42, +0.23 and +0.63 V.\nThat is a dipole of +0.05 ± 0.03 D for each added cation, counted positive where the hafnia's side is positive.\nFrom the stack with no layer, the shift would be +0.39 ± 0.08 V. The check against measurements didn't settle which zero is better.\nFormal ionic charges on the same atoms, with no electronic screening, would give +0.25 ± 0.27 V from the blank.\nIn 4 of the cells, HSE06 at fixed atoms moves the shift by −0.00 ± 0.01 V. That isn't included.\nMeasured with Al alone, in other stacks: +40 mV for each 10¹⁴/cm² (Suarez-Segovia et al., IEEE Electron Device Letters), and +0.12 V for 0.56 nm of its oxide (Zheng et al., IEEE Transactions on Electron Devices, 2022).\nNo measured shift was compared for B.\nAl: effective coordination number 4.1, with Al–O bonds of 1.79 Å. Of its oxygens, 35% also bind Si and 60% Hf. Its depths have a standard deviation of 1.8 Å.\nB: effective coordination number 3.0, with B–O bonds of 1.38 Å. Of its oxygens, 23% also bind Si and 56% Hf. Its depths have a standard deviation of 1.7 Å.\nAgainst the stack with no layer, Si–O–Si bridges change by −1.6 ± 0.2 a cell, and oxygens on just one Si by +3.2 ± 0.4. Against the blank, whose HfO₂ itself opens about two bridges, they change by +0.5 ± 0.2 and −0.9 ± 0.4.\nThickness added to the stack with no layer: +2.00 ± 0.02 Å. The melt was held 1.96 Å taller, by an assumed 27.0 Å³ for each added cation with its oxygen, so this thickness mostly repeats an input.\nGap of the whole slab: 4.98 ± 0.04 eV, against 5.09 in the blank. It is r²SCAN's mean of 3.92 eV, plus the 1.06 eV that HSE06 adds in 4 of the cells.\nIn r²SCAN the highest filled state lies 95% on O, with 25% in the two unmelted outer layers. In r²SCAN the lowest empty state lies 55% on Hf, 42% on O, with 66% in the two unmelted outer layers. A state's shares are as our DFT code divides it among the atoms, and another division would give other shares.\nEnergy to take in a cation from Al₂O₃ (space group 167, relaxed in r²SCAN in VASP) and B₂O₃ (space group 152, relaxed in r²SCAN in VASP): +0.38 ± 0.03 eV. It includes what the fast quench leaves in the glass.\nr²SCAN's root mean square force on the melted atoms was 0.19 eV/Å before it relaxed them. The largest force left in a cell has a median of 0.10 eV/Å, and is at most 1.49.", "run_times": ["melt and quench of 2 cells with the learned potential PET-MAD, 64 runs (164 atoms): 2,180 to 7,327 s each on 4 vCPUs (AMD EPYC, Intel Xeon).", "r²SCAN relaxation in our DFT code, 128 runs (164 atoms): 112 to 1,046 s each on 16 vCPUs (AMD EPYC, Intel Xeon).", "HSE06 single point in our DFT code, 4 runs (164 atoms): 366 to 703 s each on 16 vCPUs (AMD EPYC)."]}